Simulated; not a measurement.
{"formula": "CaY2", "space_group": "Cmcm", "property": "Bader charges", "method": {"name": "r²SCAN, with Bader's analysis of the density", "program": "our DFT code", "known_error": "In our tests on over 100 crystals, our DFT code's and VASP's mean charges of an element differed by 0.01 e in the median, and by about 0.3 e at most, in perchlorates, where our DFT code's match a calculation with all the electrons."}, "notes": ["Sites are numbered by element in the order of the structure's list, and are given only where an element's atoms differ by 0.05 e or more.", "A Bader charge is not an oxidation state: in a salt it's usually smaller, and in an alloy it also counts how the atoms share the space.", "Our own script averages the atoms' charges, and gives any maximum of the density on a bond between two like atoms of a non-metal or metalloid to those atoms.", "Electrons between the atoms, as in an electride, count as an atom's unless the density has a maximum there.", "The remaining notes are on the crystal's structure and ground state.", "r²SCAN can give a metal moments that are too large, or that the real one lacks, and can choose the wrong order."], "caution": "The crystal's structure or ground state is in some doubt; see the notes after the results.", "structure": {"cell": {"a": 3.687, "b": 19.538, "c": 6.003}, "sites": [["Ca", "4c", 0, 0.057, 0.25], ["Y", "4c", 0, 0.3803, 0.25], ["Y", "4c", 0, 0.7243, 0.25]], "relaxed_in": "r²SCAN", "starting_structure": "a calculated one from the Alexandria database"}, "values": {"mean_charges_e": {"Ca": 1.0, "Y": -0.5}, "charges_of_unlike_sites_e": {"Y1": -0.96, "Y2": -0.05}, "mean_basin_volumes_Å3": {"Ca": 20.9, "Y": 43.6}}, "ground_state": {"method": "r²SCAN", "program": "our DFT code", "energy_above_hull_meV_per_atom": 65, "magnetic_order": "ferromagnetic", "kind_of_order_is_decided_in_this_method": false}, "notes_on_the_results": {"notes": ["The remaining notes are on the crystal's structure and ground state.", "Another structure of this formula, one built by analogy in space group C2/m, lies 12 meV per atom below the crystal.", "The magnetic order is undecided, since the lowest states are too close to rank with confidence."]}, "run_times": {"this_property": ["Our DFT code, r²SCAN single point with Bader charges (6 atoms, 640 k-points, spin-polarised): 4.3 min on 16 vCPUs (Intel Xeon)."]}}